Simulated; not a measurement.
{"formula": "Ca3RhO6", "space_group": "R-3", "property": "lattice thermal conductivity", "of": {"temperature_K": 300}, "method": {"name": "the phonons' Boltzmann equation with three-phonon, four-phonon and isotope scattering but none by spins, and wave-like tunnelling between branches, on forces from r²SCAN", "program": "The DFT code, phono3py 4.13 and FourPhonon 1.3, with our own scripts for the force constants", "known_error": "In our test of r²SCAN near 300 K on 44 crystals that are bonded in three dimensions, it lay typically 13% above single crystals' measured values and 50% above polycrystals', and one in ten was off by a factor of 2. None of those was a metal or a magnet, or held hydrogen."}, "notes": ["The crystal is taken as perfectly ordered, and any mixing of its elements on one kind of site, as in a solid solution, would usually lower the conductivity, and greatly if their masses differ widely.", "The conductivity is a mean over directions, for the perfect lattice as it is at 0 K, whether or not that survives to this temperature.", "The force constants were fitted to the forces in 70 randomly displaced supercells, with Born charges found by perturbation theory with PBEsol+U, on the crystal as relaxed in that, with a U of 3.5 eV on Rh.", "The forces are those of the ferrimagnetic state that was calculated, at 0 K. Heat that the spins carry is left out, and so is their scattering of phonons. That scattering would lower the lattice's part, above all where the spins are disordered. In our test at 300 K, MnF₂, MnO and MnTe, and NiO and Fe₂O₃ with a U, came out at 0.7 to 1.4 times their measured conductivities, but Cr₂O₃ at 3.4 times.", "The strongest bonds set the cubic forces' share, which says little of a loosely held atom.", "The carriers' medians are weighted by the heat that each mode carries, and that of the free path needn't be the product of the other two. These medians follow whichever modes still carry the heat, so more scattering can raise them.", "Branches are counted from the lowest at each wavevector.", "The phonons' mesh has 375 wavevectors, and a listed mode's share of the heat is that of all its equivalent wavevectors together. The modes nearest Γ also stand for the longer waves that the mesh misses, so their shares, and those of the lowest frequencies, depend on the mesh.", "Tunnelling between branches is in the conductivity, and is left out of the shares of the heat and of the medians.", "An element's sites are numbered in the order in which the structure lists them.", "The heat capacity and the diffusivity too are the vibrations' alone.", "Wavevectors q are in the reciprocal axes of the conventional cell.", "The remaining notes are on the crystal's structure and ground state.", "r²SCAN can choose the wrong magnetic order, or give one to a crystal that really has none."], "caution": "The crystal's structure or ground state is in some doubt; see the notes after the results.", "values": {"conductivity_W_per_m_K": 7.1, "conductivity_by_axis_W_per_m_K": {"a": 7.3, "b": 7.3, "c": 6.5}, "isotopically_pure_conductivity_W_per_m_K": 7.1, "conductivity_in_100_nm_grains_W_per_m_K": 4.3, "conductivity_by_axis_within_one_100_nm_grain_W_per_m_K": {"a": 4.5, "b": 4.5, "c": 3.9}, "frequency_below_which_heat_is_carried_in_100_nm_grains_cm-1": {"50%": 79, "90%": 198}, "percent_of_heat_by_the_lowest_three_branches_in_100_nm_grains": 71, "lattice_thermal_diffusivity_mm2_per_s": 2.9, "isochoric_heat_capacity_MJ_per_m3_K": 2.4, "heat_carriers": {"median_free_path_nm": 55, "median_speed_km_per_s": 3.2, "median_lifetime_ps": 15, "percent_of_heat_capacity_that_carries_half_the_heat": 0.57}, "frequency_below_which_heat_is_carried_cm-1": {"50%": 65, "90%": 150}, "percent_of_heat_by_frequency_cm-1": {"0 to 25": 5, "25 to 50": 26, "50 to 75": 32, "75 to 100": 16, "100 to 125": 7, "125 to 150": 3, "150 to 175": 2, "175 to 200": 2, "200 to 225": 1, "over 225": 4}, "percent_of_heat_by_branch": {"1": 25, "2": 29, "3": 28, "4": 3, "5": 2, "6": 2, "7 to 60": 11}, "modes_that_carry_the_most_heat": [{"branch": 3, "at": "q = (1/5, 0, 0)", "equivalent_wavevectors": 6, "frequency_cm-1": 57, "speed_km_per_s": 6.7, "lifetime_ps": 22, "percent_of_heat": 7.2}, {"branch": 2, "at": "q = (1/5, 0, 0)", "equivalent_wavevectors": 6, "frequency_cm-1": 32, "speed_km_per_s": 3.8, "lifetime_ps": 53, "percent_of_heat": 5.5}, {"branch": 3, "at": "q = (0, 1/5, 1/5)", "equivalent_wavevectors": 6, "frequency_cm-1": 68, "speed_km_per_s": 6.4, "lifetime_ps": 18, "percent_of_heat": 4.3}, {"branch": 1, "at": "q = (1/5, 0, 0)", "equivalent_wavevectors": 6, "frequency_cm-1": 26, "speed_km_per_s": 3.1, "lifetime_ps": 56, "percent_of_heat": 3.8}, {"branch": 3, "at": "q = (1/5, 0, 1/5)", "equivalent_wavevectors": 6, "frequency_cm-1": 68, "speed_km_per_s": 6.4, "lifetime_ps": 15, "percent_of_heat": 3.6}, {"branch": 2, "at": "q = (1/5, 0, 1/5)", "equivalent_wavevectors": 6, "frequency_cm-1": 37, "speed_km_per_s": 3.6, "lifetime_ps": 38, "percent_of_heat": 2.9}, {"branch": 1, "at": "q = (0, 0, 1/5)", "equivalent_wavevectors": 2, "frequency_cm-1": 20, "speed_km_per_s": 3.2, "lifetime_ps": 140, "percent_of_heat": 2.7}, {"branch": 2, "at": "q = (0, 0, 1/5)", "equivalent_wavevectors": 2, "frequency_cm-1": 20, "speed_km_per_s": 3.2, "lifetime_ps": 140, "percent_of_heat": 2.7}], "heat_capacity_weighted_anharmonic_linewidth_percent_of_frequency": 1.8, "cubic_forces_at_classical_thermal_displacements_percent_of_harmonic": 16, "four_phonon_percent_of_heat_carrying_phonons_scattering": 3, "tunnelling_percent_of_conductivity": 6}, "structure": {"cell": {"a": 9.345, "c": 10.866}, "sites": [["Ca", "18f", 0.0431, 0.2699, 0.2023], ["Rh", "3a", 0, 0, 0], ["Rh", "3b", 0, 0, 0.5], ["O", "18f", 0.0265, 0.1857, 0.4029], ["O", "18f", 0.0275, 0.1793, 0.896]], "relaxed_in": "r²SCAN", "starting_structure": "a calculated one from the Alexandria database"}, "ground_state": {"method": "r²SCAN", "program": "dft", "energy_above_hull_meV_per_atom": 35, "magnetic_order": "ferrimagnetic"}, "notes_on_the_results": {"notes": ["The conductivity would be 3% higher without four-phonon scattering, and unchanged in the relaxation-time approximation.", "Our own correction for the longest sound waves, which phono3py's mesh samples poorly, gives 16% of the conductivity.", "The grains' walls are taken to scatter every phonon. The conductivity in grains includes 0.44 W/(m K) of tunnelling, which was calculated again with the walls' scattering added to the modes' widths. The values by axis within one grain include tunnelling.", "Tunnelling isn't calculated again for the mean values without four-phonon scattering and with one isotope of each element, but is held at 0.44 W/(m K).", "By the fitted force constants, the lowest optical mode at Γ is 116 cm⁻¹, with 45% of its kinetic energy on Rh (25% on Rh1 and 20% on Rh2), 32% on Ca and 23% on O (14% on O2); and the lowest mode of the waves that double the cell, at q = (1/2, 0, 1/2), is 76 cm⁻¹, with 40% of its kinetic energy on Ca, 34% on Rh (34% on Rh2) and 27% on O (23% on O1). A mode can be low because its atoms are heavy, so these shares needn't show which atom is held most loosely.", "A separate calculation of its harmonic spectrum, by frozen waves, found no imaginary mode at its own wavevectors.", "The remaining notes are on the crystal's structure and ground state.", "Without a U, the gap in r²SCAN of a compound with moments on an open d shell can be several times too narrow.", "The ground state leaves out spin–orbit coupling, which is strong on Rh, and can change or remove the moments, and with them the order and any gap."]}, "run_times": {"this_property": ["Drawing of randomly displaced supercells: 2 s on 4 vCPUs (Intel Xeon).", "r²SCAN single point, 74 runs (spin-polarised): from 16 s (60 atoms, 2×2×2 k-mesh) to 77 s (100 atoms, 12 k-points) on 16 vCPUs, summing to 45 min.", "PBEsol+U single point (20 atoms, 54 k-points, spin-polarised): 14 s on 4 vCPUs (AMD EPYC).", "PBEsol+U single point (20 atoms, 160 k-points, spin-polarised): 8 s on 16 vCPUs (Intel Xeon).", "PBEsol+U relaxation (20 atoms, 81 k-points, spin-polarised, 5 steps): 16 s on 16 vCPUs (AMD EPYC).", "PBEsol+U single point with band energies, 3 runs (20 atoms, 160 k-points, spin-polarised): from 13 s (bands at 15 k-points) to 22 s (bands at 80 k-points) on 16 vCPUs (AMD EPYC), summing to 55 s.", "PBEsol+U DFPT permittivity and Born charges with their ground state (20 atoms, 160 k-points, further k-points of its own for the field's response, spin-polarised): 1.9 min on 16 vCPUs (AMD EPYC).", "phono3py and FourPhonon, phonon Boltzmann transport with three-phonon scattering and randomly sampled four-phonon processes, after a fit of force constants to given forces (20 atoms, 375 three-phonon q-points): 4.8 min on 16 vCPUs (AMD EPYC).", "Together these used 14 vCPU-hours."]}}